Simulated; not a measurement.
{"formula": "CuNiF4", "space_group": "Pc", "property": "effective masses", "method": {"name": "r²SCAN+U without spin–orbit coupling or phonons, as the bare bands' conductivity masses, averaged over each edge's carriers at 300 K", "program": "The DFT code and BoltzTraP2 26.3.1"}, "notes": ["A carrier's mass is the harmonic mean over directions.", "The distance to the next band is the least at one k-point, among the states within 0.1 eV of the edge.", "The moments are held in their order, which a real crystal may have lost at 300 K. Another order, even of nearly the same energy, can halve or double a heavy mass.", "Values are capped at 50 mₑ. A heavier mass is only rough, and the interpolation's noise can make it far too light.", "These masses can depend strongly on the U, and with the same U two codes differed by a quarter in one of our tests. Real carriers in such a crystal may hop as small polarons, which are left out.", "Coordinates of k are in the reciprocal axes of the conventional cell.", "The remaining notes are on the crystal's structure and ground state.", "r²SCAN+U can choose the wrong magnetic order, or give one to a crystal that really has none."], "caution": "Some of these results are doubtful; see the notes after them.", "values": {"electron_mass_mₑ": 12, "electron_masses_by_direction_mₑ": {"normal to the bc plane": 9.8, "along b": 11, "along c": 17}, "electron_density_of_states_mass_mₑ": 16, "effective_density_of_conduction_states_at_300_K_per_cm3": 1.6e+21, "conduction_bottom_at": "near k = (0.35, 0.32, 0.34)", "distance_to_the_next_conduction_band_of_its_spin_eV": 2.48, "hole_mass_mₑ": 12, "hole_masses_by_direction_mₑ": {"along c": 7.4, "along b": 11, "normal to the bc plane": "over 50"}, "hole_density_of_states_mass_mₑ": 14, "effective_density_of_valence_states_at_300_K_per_cm3": 1.3e+21, "valence_top_at": "zone-boundary point k = (0.5, 0, 0)", "distance_to_the_next_valence_band_of_its_spin_eV": 0.66}, "structure": {"cell": {"a": 5.135, "b": 4.56, "c": 5.708, "beta": 93.51}, "sites": [["Cu", "2a", 0, 0.2501, 0], ["Ni", "2a", 0.4962, 0.2475, 0.7074], ["F", "2a", 0.1741, 0.0066, 0.7103], ["F", "2a", 0.3293, 0.4801, 0.9635], ["F", "2a", 0.6678, 0.0113, 0.9765], ["F", "2a", 0.825, 0.478, 0.7628]], "relaxed_in": "r²SCAN+U (U = 2.4 eV on Ni)", "starting_structure": "a calculated one from the Alexandria database"}, "ground_state": {"method": "r²SCAN+U", "program": "dft", "energy_above_hull_meV_per_atom": 24, "magnetic_order": "antiferromagnetic"}, "notes_on_the_results": {"notes": ["Holes, whose edge lies at the zone-boundary point k = (0.5, 0, 0): 7.38 mₑ along c, 10.7 along b and 51 normal to the bc plane, with a harmonic mean of 12.0. Their density-of-states mass, with all bands and valleys, is 13.7 mₑ. At the edge's own wavevector, the next band of its spin lies 0.84 eV lower. Among the states within 0.1 eV of the edge, that vertical distance falls to about 0.66 eV.", "HSE06 puts the valence top at Γ, so the holes' masses may differ from these.", "The gap of these bands, 1.29 eV, is well under HSE06's, 4.44, but HSE06 can overstate the gaps of such compounds, so either may be the nearer.", "The remaining notes are on the crystal's structure and ground state.", "The crystal's relaxation began in space group Pnc2 with 12 atoms in the primitive cell, and didn't keep that symmetry.", "Another structure of this formula, one built by analogy with a form of LiCoF₄, in space group P2_1/c, lies 17 meV per atom below the crystal.", "The crystal has moments on Cu, which has no U, and in our tests on such compounds the gap in r²SCAN+U was typically a third of HSE06's."], "on_the_method": {"known_error": "We have no test on magnets or on bands as narrow as its electrons' and holes', whose masses depend strongly on the functional and the U, and whose real carriers often hop as small polarons."}}, "run_times": {"this_property": ["r²SCAN+U single point with band energies, 5 runs (12 atoms, 300 k-points, spin-polarised): from 28 s (bands at 1 k-point) to 59 s (bands at 320 k-points) on 16 vCPUs (AMD EPYC), summing to 4.0 min.", "BoltzTraP2, band interpolation and Boltzmann transport (12 atoms, 4 bands, 467 irreducible k-points): 5 s on 4 vCPUs (AMD EPYC).", "Together these used 64 vCPU-minutes."]}}